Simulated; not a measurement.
{"formula": "SrZnS2", "space_group": "Pnma", "property": "orbital make-up of the electronic states", "method": {"name": "r²SCAN, with Löwdin's projections of the states", "program": "our DFT code", "known_error": "In our tests on 61 crystals, our DFT code and VASP agreed within 0.05 eV on a centre and 1 point on a share nine times in ten, but another choice of orbitals often changes a share by 10 to 60% of itself, and typically moves a centre by 0.1 eV, or by 0.3 for an early metal's d and 0.7 for a metal's p."}, "notes": ["Our DFT code projects the states on free atoms' orbitals, made orthogonal by Löwdin's method, and our own script averages over energy, so counts and shares are approximate.", "A shell's centre is the mean energy of the middle 80% of its filled states, over all its element's atoms, and its marks are the means around their 10% and 90% points. Its count includes its share of the bonds, so a formally empty shell has one too.", "In our tests against measurement (in arXiv:1505.05245 and arXiv:2007.11150), r²SCAN put the d states of Zn and Cd 1.6 to 3.2 eV too high.", "Energies are from the valence-band top, and states are counted down to −17 eV. A shell may have gaps between its marks, so its centre is a mean and needn't be a level. Weight in a distant band can pull a mark far out, and the centre too.", "The shares of the highest filled and the lowest empty state are means over any states that are degenerate with them. Those within 0.3 eV can differ, since a flatter band nearby can outweigh that state.", "The rest of the states lies in shells that aren't named, such as most elements' outer s, or in no orbital, as between the atoms. Most metals' empty p shells aren't projected on, so their neighbours' counts and shares take in part of that weight.", "The empty d shell of Sr is projected on for the shares, and not for the counts.", "The d shell of Sr is wide enough to take in part of the neighbours' states, so its weight in the filled states can be too high.", "The remaining notes are on the crystal's structure and ground state.", "The gap in r²SCAN is typically 20 to 30% too narrow, by our tests."], "values": {"filled_shells": {"Zn 3d": {"electrons_per_atom": 10.0, "centre_eV": -5.97, "lower_mark_eV": -6.2, "upper_mark_eV": -5.4}, "S 3p": {"electrons_per_atom": 5.4, "centre_eV": -1.71, "lower_mark_eV": -4.3, "upper_mark_eV": -0.4}}, "shares_within_0.3_eV_of_the_valence_band_top_percent": {"S 3p": 89, "Sr 4d": 6, "Zn 3d": 3, "the rest": 2}, "shares_within_0.3_eV_of_the_conduction_band_bottom_percent": {"Sr 4d": 60, "S 3p": 4, "the rest": 36}, "shares_of_the_highest_filled_state_percent": {"S 3p": 89, "Sr 4d": 5, "Zn 3d": 3, "the rest": 3}, "shares_of_the_lowest_empty_state_percent": {"Sr 4d": 64, "S 3p": 4, "the rest": 32}}, "structure": {"cell": {"a": 6.774, "b": 3.914, "c": 14.309}, "sites": [["Sr", "4c", 0.0612, 0.25, 0.161], ["Zn", "4c", 0.3823, 0.25, 0.9362], ["S", "4c", 0.2259, 0.25, 0.5247], ["S", "4c", 0.2493, 0.25, 0.7932]], "relaxed_in": "r²SCAN", "starting_structure": "a calculated one from the Alexandria database"}, "ground_state": {"method": "r²SCAN", "program": "our DFT code", "energy_above_hull_meV_per_atom": 82, "magnetic_order": "none"}, "run_times": {"this_property": ["Our DFT code, r²SCAN single point with density of states, 2 runs (16 atoms, 84 k-points, 448-point k-mesh for the density of states): 29 to 31 s each on 16 vCPUs (AMD EPYC).", "Of these, the runs added for the analysis of the shells (methods run: r²SCAN) used 7.7 vCPU-minutes.", "Of these, the runs added for the analysis of the band edges (methods run: r²SCAN) used 8.3 vCPU-minutes.", "A calculation may also rest on runs that weren't added for it."]}}